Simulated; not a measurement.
{"formula": "La2AgIn3", "space_group": "Pmm2", "property": "electric field gradients and quadrupole couplings", "method": {"name": "r²SCAN", "program": "dft", "known_error": "In our tests on 74 crystals, none a known magnet or with a U, 83 quadrupole couplings lay typically 10% from the measured ones, but small ones can be far off, and in four salts with nearly degenerate d orbitals Fe's Mössbauer splittings were mostly 1.6 to 3 times too large."}, "notes": ["The gradients are for atoms at rest. Vzz is the tensor's principal value of largest size. A coupling is the size of eQVzz/h, for the isotope's tabulated quadrupole moment Q (Stone, IAEA, INDC(NDS)-0833, 2021). A site's number counts its element's sites in the structure's order.", "Spin–orbit coupling is left out, which can move the gradients at and beside In. In our tests it moved some heavy elements' by next to nothing, and Bi's in Bi₂Se₃ by over half.", "The gradients are those of the magnetic state, whose order, uneven filling of the orbitals or slight distortion can give a site a gradient or an asymmetry that the structure's symmetry forbids. Where it makes a site's atoms differ, the largest is given. An NQR line leaves out the hyperfine field of that order, which would split it."], "caution": "Some of these results are doubtful; see the notes after them.", "structure": {"cell": {"a": 3.906, "b": 4.948, "c": 8.568}, "sites": [["La", "1a", 0, 0, 0], ["La", "1b", 0, 0.5, 0.4958], ["Ag", "1c", 0.5, 0, 0.3271], ["In", "1c", 0.5, 0, 0.6552], ["In", "1d", 0.5, 0.5, 0.1725], ["In", "1d", 0.5, 0.5, 0.8335]], "relaxed_in": "r²SCAN", "starting_structure": "a calculated one from the Alexandria database"}, "values": {"sites": {"La1": {"Vzz_1e21_V_per_m2": -2.26, "asymmetry": 0.75, "isotope": "139La", "quadrupole_coupling_size_MHz": 11.3, "highest_NQR_line_MHz": 2.27}, "La2": {"Vzz_1e21_V_per_m2": -3.31, "asymmetry": 0.74, "isotope": "139La", "quadrupole_coupling_size_MHz": 16.5, "highest_NQR_line_MHz": 3.32}, "Ag": {"Vzz_1e21_V_per_m2": 16.3, "asymmetry": 0.14}, "In1": {"Vzz_1e21_V_per_m2": 7.16, "asymmetry": 0.92, "Vzz_axis": "along a", "isotope": "115In", "quadrupole_coupling_size_MHz": 134, "highest_NQR_line_MHz": 20.7}, "In2": {"Vzz_1e21_V_per_m2": -10.5, "asymmetry": 0.98, "isotope": "115In", "quadrupole_coupling_size_MHz": 196, "highest_NQR_line_MHz": 30.0}, "In3": {"Vzz_1e21_V_per_m2": 6.26, "asymmetry": 0.33, "Vzz_axis": "along a", "isotope": "115In", "quadrupole_coupling_size_MHz": 117, "highest_NQR_line_MHz": 19.3}}}, "ground_state": {"method": "r²SCAN", "program": "dft", "energy_above_hull_meV_per_atom": 26, "magnetic_order": "ferromagnetic", "kind_of_order_is_decided_in_this_method": false}, "notes_on_the_results": {"notes": ["By Löwdin's projections, In1's p orbital along the axis of Vzz holds 0.73 electrons, and the two across it 0.79 each on average; In2's p orbital along the axis of Vzz holds 0.95 electrons, and the two across it 0.76 each on average; In3's p orbital along the axis of Vzz holds 0.73 electrons, and the two across it 0.74 each on average. These counts move charge from anions to cations, so they compare only between sites with like neighbours, and to about 0.03 electron. In our tests an imbalance of under 0.2 electron followed the gradient poorly.", "At La1, La2 and Ag, a coarser mesh of k-points may change the gradient by up to a quarter, or by 0.04 × 10²¹ V/m² where it is small.", "Where the asymmetry is near 1, Vzz's sign and axis say little.", "The remaining notes are on the crystal's structure and ground state.", "The crystal lies 26 meV per atom above another structure of this formula, one from our own calculations in space group P3m1.", "The magnetic order is undecided, since a rougher run with opposed spins, which are slight within the atomic spheres, ended near or below parallel spins and wasn't followed up. DFT often gives a metal weak moments that the real one lacks, so this one's may not be real."]}, "run_times": {"this_property": ["r²SCAN single point with electric field gradients, 2 runs (6 atoms, spin-polarised): 89 s (1,188 k-points) and 3.2 min (2,352 k-points) on 16 vCPUs (Intel Xeon).", "r²SCAN single point (6 atoms, 504 k-points, spin-polarised): 4.7 min on 4 vCPUs (Intel Xeon).", "Together these used 93 vCPU-minutes."]}}